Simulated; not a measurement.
{"formula": "MnWO4", "space_group": "P2/c", "property": "a magnetic insulator's quasiparticle gap, and each spin's band edges", "method": {"name": "spin-polarised G₀W₀, starting from the crystal as relaxed in r²SCAN+U (U = 1.7 eV on Mn and 3 eV on W)", "program": "VASP 6.6.1; our DFT code", "settings": {"start": "r²SCAN"}, "as_run": ["G₀W₀ from r²SCAN, by VASP, on its structure and magnetic order from r²SCAN+U, with the screening's full dependence on frequency and without spin–orbit coupling or phonons. The d orbitals of Mn are filled as in the ground state, but neither r²SCAN nor G₀W₀ has a U.", "The shifts are those of like states in self-consistent r²SCAN+U, at the edges' k-points and others near them in energy. That run has a U of 4 eV, starts from the collinear filling of the d orbitals, and tries no other."], "by_quantity": ["band gap, least direct gap: G₀W₀ from r²SCAN", "band gap: G₀W₀ from r²SCAN with spin–orbit coupling"], "spin_orbit_shift_from": {"band gap": "r²SCAN+U"}, "in_general": "One step of many-body perturbation theory corrects each spin's band edges, in the ground state's magnetic order. Multiplets and phonons are left out, as is spin–orbit coupling unless named. Against 15 magnets' measured, mostly optical gaps, G₀W₀ from r²SCAN missed by 0.35 eV on average. From HSE06 it was near for Mn²⁺, and otherwise 0.8–1.8 eV too wide. In one more, nearly gapless in r²SCAN, both were far too narrow. VASP calculates every self-energy. Our own scripts extrapolate its results in mesh and basis, carry the basis's effect from state to state by a fit, interpolate between k-points, and add spin–orbit shifts from r²SCAN+U, or else PBEsol+U.", "caveats": ["In tests on several magnets, a second GW code with other pseudopotentials gave gaps up to 0.6 eV wider or narrower, which the stated numerical error doesn't cover."]}, "notes": ["G₀W₀ from r²SCAN, by VASP, on its structure and magnetic order from r²SCAN+U, with the screening's full dependence on frequency and without spin–orbit coupling or phonons. The d orbitals of Mn are filled as in the ground state, but neither r²SCAN nor G₀W₀ has a U."], "caution": "Some of these results are doubtful; see the notes after them.", "values": {"band_gap_by_G₀W₀_from_r²SCAN_in_eV": 3.16, "least_direct_gap_within_one_spin_by_G₀W₀_from_r²SCAN_in_eV": 3.26, "splitting_of_the_conduction_edge_between_the_spins_by_G₀W₀_from_r²SCAN_in_eV": 0, "splitting_of_the_valence_edge_between_the_spins_by_G₀W₀_from_r²SCAN_in_eV": 0, "edges_in_opposite_spins_by_G₀W₀_from_r²SCAN": false, "band_gap_of_the_r²SCAN_run_from_which_G₀W₀_starts_in_eV": 2.04, "margin_from_the_conduction_edge_up_to_the_lowest_empty_d_level_by_G₀W₀_from_r²SCAN_in_eV": 0, "band_gap_by_G₀W₀_from_r²SCAN_with_spin–orbit_coupling_in_eV": 3.12, "splitting_of_the_conduction_edge_between_the_spins_by_G₀W₀_from_r²SCAN_with_spin–orbit_coupling_in_eV": 0, "margin_from_the_conduction_edge_up_to_the_lowest_empty_d_level_by_G₀W₀_from_r²SCAN_with_spin–orbit_coupling_in_eV": 0}, "structure": {"cell": {"a": 4.824, "b": 5.771, "c": 5, "beta": 91.1}, "sites": [["Mn", "2e", 0, 0.1816, 0.25], ["W", "2f", 0.5, 0.6799, 0.25], ["O", "4g", 0.2483, 0.1263, 0.6048], ["O", "4g", 0.2898, 0.3969, 0.0578]], "relaxed_in": "r²SCAN+U (U = 1.7 eV on Mn and 3 eV on W)", "starting_structure": "a measured one from the Crystallography Open Database"}, "notes_on_the_results": {"notes": ["Band gap by G₀W₀: 3.16 eV, indirect. The least direct gap is 3.26 eV. That is in the zone of the magnetic cell, which is twice as large as the crystal's primitive cell and folds its bands.", "By their charge within the atoms' spheres, at the nearest k-points that were calculated, the states at the top are 56% Mn d and 26% O p, and those at the bottom 64% W d and 11% O p. In these runs r²SCAN's own gap is 2.04 eV. The electrons' permittivity ε∞, in the RPA on r²SCAN's orbitals, is 5.3 on the finest mesh. The quasiparticles' weights Z are 0.70 at the top and 0.75 at the bottom.", "Convergence: meshes of 8 and 12 k-points, with the screening and the empty bands cut off at 100 eV, put the two edge states 3.33 eV apart. Extrapolating the mesh changes that by −0.01 eV, and extrapolating the basis by −0.16 eV. These steps are numerical, and only their sum is G₀W₀'s gap. The basis's effect was found on a coarse mesh, in the chemical cell with parallel spins, with cutoffs of up to 390 eV, and carried to these states by a fit on their orbitals. The gap's numerical error is about ±0.17 eV, mostly from the basis.", "With spin–orbit coupling and the spins along c, the gap is 3.12 eV. The shifts are those of like states in self-consistent r²SCAN+U, at the edges' k-points and others near them in energy. That run has a U of 4 eV, starts from the collinear filling of the d orbitals, and tries no other."], "on_the_method": {"caveats": ["Its least direct gap is in the zone of its magnetic cell, which is larger than the crystal's primitive cell and folds its bands, so an indirect gap can appear direct.", "The gap's numerical error is about ±0.17 eV, mostly from the basis."], "uncertainty_of_the_calculation": {"band gap": "0.17 eV"}}}, "run_times": {"this_calculation": ["Our DFT code, r²SCAN+U single point with band energies (24 atoms, 150 k-points, bands at 4 k-points, spin-polarised): 18 s on 16 vCPUs (Intel Xeon)."]}}